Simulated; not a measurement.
{"material": "amorphous Ba₀.₈Ti₀.₂O₁.₂ on 4H-SiC", "family": "amorphous insulators on GaN and silicon carbide", "design": {"channel": "4H-SiC", "host": "Ba", "guest": "Ti", "share": 0.2, "nitrogen": 0}, "what": "one cell of amorphous Ba₀.₈Ti₀.₂O₁.₂", "formula": "Ba32Ti8O48", "method": "Quenched from the melt with the learned potential PET-MAD, which also gave the vibrations, and relaxed with its cell in r²SCAN (our DFT code). The gap with vibrations is from one snapshot, so its difference from the gap at rest is noisy. A gap is at Γ. It passes over one filled level for every 20 anions, and up to as many empty ones that are spread over fewer than ten atoms. The optical permittivity is from r²SCAN in VASP.", "check_against_measurements": {"summary": "Barriers for holes were compared with 18 photoemission values from three groups, mostly of simple oxides on GaN. A change of insulator within one group's values was 0.63 eV off, against 1.03 eV for predicting no change, but among the metal oxides alone it was hardly better than predicting no change. Barriers for electrons failed the same check (1.6 eV off, no better than no change), and oxynitrides, the interface's own dipole and the other properties are unchecked.", "properties": {"barrier for holes": {"bar": "missed, with an error in a change of 0.63 eV, where 0.5 was allowed and predicting no change gives 1.03", "least_change_taken_as_resolved": "0.65 eV"}}, "failed": {"barrier for electrons": "an error in a change of 1.63 eV, against a bar of 0.50 and 1.60 for predicting no change"}}, "known_limit": "Against 12 measured cases on GaN and SiC, ten of this method's conduction edges were within about 0.8 eV, as often high as low. MgO's was about 3 eV too low, and that of an oxide of Al and Ti 1.5 eV too high. So a change in the barrier for electrons between insulators was no better than predicting none.", "caveats": ["By our own rule, a cell is partly crystallised if its cations' strongest Bragg peak is over half a perfect crystal's. Glassy ones have 0.15 to 0.4 of it, and some lie between.", "The hybrid's gaps of these glasses can miss those of real films by about 2 eV either way. Silica's is 9.9 eV against a measured 8.9 (Afanas'ev and Stesmans, 2000), and MgO's barriers on GaN are 2.3 eV for holes and 0.1 for electrons, against a measured 1.2 and 2.8 (Supardan and colleagues, 2019)."], "quench_ps": 13.8, "partly_crystallised": false, "density_g_cm3": 4.632, "optical_permittivity_zz": 3.322, "gap_ev": {"r2scan": 2.828, "hse06": 3.708, "dielectric_dependent_pbe0": 4.839, "dielectric_dependent_pbe0_with_vibrations": 4.755}, "cations": {"Ba": {"anions_around": 5.281, "median_bond_angstrom": 2.681}, "Ti": {"anions_around": 4.0, "median_bond_angstrom": 1.818}}, "largest_force_left_ev_angstrom": 0.03, "structure_from_learned_potential": {"lattice_angstrom": [[12.532, 0.0, 0.0], [0.0, 12.532, 0.0], [0.0, 0.0, 12.532]], "sites_fractional": [["O", 0.4109, 0.9682, 0.6626], ["O", 0.0068, 0.0877, 0.084], ["Ba", 0.7282, 0.7745, 0.8765], ["O", 0.5968, 0.183, 0.9498], ["O", 0.4712, 0.7518, 0.4313], ["Ti", 0.7031, 0.419, 0.6634], ["Ba", 0.8583, 0.4311, 0.9467], ["Ba", 0.5599, 0.5529, 0.4205], ["O", 0.7124, 0.5861, 0.2634], ["O", 0.6733, 0.7132, 0.0773], ["Ba", 0.1201, 0.195, 0.7776], ["O", 0.3444, 0.5614, 0.4421], ["Ba", 0.0265, 0.6921, 0.893], ["Ba", 0.6536, 0.8602, 0.3737], ["Ti", 0.0781, 0.6078, 0.1594], ["Ba", 0.3759, 0.4031, 0.2587], ["O", 0.2015, 0.3391, 0.5987], ["O", 0.1248, 0.2693, 0.9877], ["O", 0.0077, 0.1399, 0.4416], ["Ba", 0.5336, 0.3752, 0.9359], ["O", 0.0076, 0.6252, 0.5555], ["O", 0.5623, 0.3633, 0.3297], ["O", 0.152, 0.0163, 0.8504], ["O", 0.2363, 0.7711, 0.4174], ["Ti", 0.0236, 0.059, 0.5626], ["O", 0.1999, 0.5287, 0.1786], ["Ba", 0.8432, 0.5819, 0.4167], ["Ba", 0.7311, 0.1649, 0.7863], ["Ba", 0.9396, 0.9953, 0.8893], ["Ba", 0.4111, 0.341, 0.6577], ["O", 0.4962, 0.5913, 0.1865], ["O", 0.3841, 0.3146, 0.0736], ["O", 0.1569, 0.0816, 0.6078], ["Ba", 0.2378, 0.4345, 0.9857], ["O", 0.4085, 0.02, 0.0612], ["O", 0.9407, 0.1154, 0.667], ["O", 0.7072, 0.7434, 0.5144], ["Ba", 0.0529, 0.3766, 0.27], ["O", 0.011, 0.9144, 0.5543], ["Ba", 0.0416, 0.7849, 0.3997], ["Ba", 0.3184, 0.6937, 0.2259], ["O", 0.8991, 0.8245, 0.9762], ["O", 0.9159, 0.2196, 0.9055], ["Ba", 0.203, 0.8869, 0.003], ["Ba", 0.8167, 0.8857, 0.6163], ["O", 0.8803, 0.3825, 0.3832], ["O", 0.8176, 0.5045, 0.6163], ["O", 0.7033, 0.4043, 0.806], ["O", 0.8547, 0.8768, 0.3116], ["O", 0.3455, 0.7476, 0.0383], ["O", 0.6061, 0.9929, 0.5393], ["O", 0.3448, 0.7106, 0.6277], ["Ba", 0.9385, 0.3139, 0.5558], ["Ti", 0.9927, 0.2192, 0.0283], ["O", 0.1084, 0.747, 0.1451], ["Ba", 0.6315, 0.2179, 0.4448], ["Ba", 0.8943, 0.0707, 0.2708], ["Ti", 0.924, 0.595, 0.6694], ["Ba", 0.5074, 0.8382, 0.0627], ["O", 0.0077, 0.5538, 0.0443], ["O", 0.927, 0.3101, 0.1204], ["Ti", 0.4911, 0.0672, 0.5949], ["O", 0.5221, 0.8176, 0.8601], ["Ti", 0.3448, 0.7019, 0.4816], ["O", 0.8782, 0.7122, 0.7381], ["O", 0.3547, 0.4505, 0.8209], ["Ba", 0.1908, 0.5298, 0.6276], ["O", 0.2213, 0.265, 0.2709], ["Ba", 0.5445, 0.159, 0.1338], ["O", 0.7518, 0.9558, 0.794], ["Ba", 0.3716, 0.6734, 0.8487], ["O", 0.0071, 0.5202, 0.7593], ["O", 0.5276, 0.1606, 0.7004], ["O", 0.1979, 0.7652, 0.8401], ["O", 0.5763, 0.4539, 0.606], ["Ba", 0.8639, 0.7535, 0.1564], ["Ba", 0.5379, 0.8035, 0.6388], ["Ba", 0.2532, 0.1578, 0.1063], ["Ba", 0.7475, 0.3528, 0.2309], ["O", 0.9955, 0.6006, 0.2781], ["Ba", 0.4804, 0.0299, 0.8616], ["O", 0.709, 0.1453, 0.2701], ["O", 0.7428, 0.2909, 0.6126], ["O", 0.6759, 0.472, 0.0618], ["Ti", 0.6338, 0.5884, 0.142], ["Ba", 0.213, 0.8934, 0.6815], ["O", 0.4325, 0.1575, 0.4979], ["Ba", 0.2361, 0.1941, 0.4582]]}, "structure_after_r2scan": {"lattice_angstrom": [[12.794, 0.583, 0.299], [0.583, 12.466, -0.408], [0.299, -0.408, 12.514]], "sites_fractional": [["O", 0.416, 0.9791, 0.6699], ["O", 0.012, 0.083, 0.0848], ["Ba", 0.7307, 0.7872, 0.8855], ["O", 0.6202, 0.2092, 0.9468], ["O", 0.4607, 0.7353, 0.4245], ["Ti", 0.695, 0.4301, 0.6635], ["Ba", 0.8679, 0.4277, 0.9371], ["Ba", 0.559, 0.5389, 0.429], ["O", 0.6903, 0.5964, 0.2742], ["O", 0.6787, 0.7276, 0.0898], ["Ba", 0.1144, 0.1943, 0.7723], ["O", 0.3406, 0.5503, 0.4515], ["Ba", 0.022, 0.6801, 0.8761], ["Ba", 0.6432, 0.8333, 0.3676], ["Ti", 0.0874, 0.6132, 0.1633], ["Ba", 0.3661, 0.4039, 0.271], ["O", 0.2225, 0.3351, 0.6139], ["O", 0.1388, 0.2528, 0.9917], ["O", 0.9852, 0.1134, 0.4394], ["Ba", 0.5389, 0.4018, 0.9551], ["O", 0.9983, 0.6043, 0.5504], ["O", 0.5603, 0.3551, 0.3233], ["O", 0.1227, 0.0117, 0.8421], ["O", 0.2283, 0.7699, 0.4373], ["Ti", 0.0121, 0.0507, 0.5644], ["O", 0.2129, 0.5354, 0.1782], ["Ba", 0.8367, 0.5885, 0.4112], ["Ba", 0.7342, 0.1839, 0.7728], ["Ba", 0.9259, 0.0024, 0.876], ["Ba", 0.4194, 0.3462, 0.6687], ["O", 0.4979, 0.604, 0.1433], ["O", 0.3875, 0.3168, 0.078], ["O", 0.1453, 0.0725, 0.5949], ["Ba", 0.2392, 0.4248, 0.9859], ["O", 0.4574, 0.0391, 0.065], ["O", 0.9334, 0.1315, 0.6695], ["O", 0.6973, 0.7328, 0.5151], ["Ba", 0.0564, 0.3777, 0.2603], ["O", 0.9958, 0.9082, 0.5721], ["Ba", 0.0362, 0.7735, 0.4065], ["Ba", 0.3167, 0.7063, 0.2223], ["O", 0.9128, 0.834, 0.9804], ["O", 0.9348, 0.2198, 0.9053], ["Ba", 0.1487, 0.8885, 0.0066], ["Ba", 0.7967, 0.8824, 0.6079], ["O", 0.8841, 0.3841, 0.3694], ["O", 0.805, 0.5045, 0.6081], ["O", 0.7061, 0.4093, 0.8036], ["O", 0.8477, 0.853, 0.327], ["O", 0.318, 0.7867, 0.0475], ["O", 0.6099, 0.9814, 0.5338], ["O", 0.3481, 0.7114, 0.6324], ["Ba", 0.9237, 0.3074, 0.5389], ["Ti", 0.0076, 0.2125, 0.0272], ["O", 0.102, 0.7555, 0.179], ["Ba", 0.6291, 0.207, 0.4358], ["Ba", 0.8994, 0.0439, 0.2658], ["Ti", 0.9107, 0.5828, 0.6631], ["Ba", 0.4937, 0.8394, 0.058], ["O", 0.0322, 0.5651, 0.0393], ["O", 0.9379, 0.3216, 0.1119], ["Ti", 0.4963, 0.0657, 0.598], ["O", 0.5304, 0.8085, 0.857], ["Ti", 0.3408, 0.6951, 0.4869], ["O", 0.8646, 0.7085, 0.7352], ["O", 0.368, 0.4623, 0.8405], ["Ba", 0.1859, 0.5278, 0.6184], ["O", 0.232, 0.2645, 0.2839], ["Ba", 0.5697, 0.1775, 0.132], ["O", 0.7318, 0.9645, 0.7967], ["Ba", 0.3664, 0.6759, 0.8532], ["O", 0.9874, 0.5029, 0.751], ["O", 0.5377, 0.1638, 0.6986], ["O", 0.184, 0.7519, 0.8336], ["O", 0.5671, 0.4775, 0.625], ["Ba", 0.868, 0.7476, 0.1516], ["Ba", 0.5317, 0.7922, 0.6429], ["Ba", 0.2827, 0.1558, 0.1074], ["Ba", 0.7568, 0.3509, 0.2259], ["O", 0.9968, 0.5939, 0.2744], ["Ba", 0.526, 0.0361, 0.861], ["O", 0.7296, 0.1488, 0.2621], ["O", 0.729, 0.2985, 0.5961], ["O", 0.7008, 0.4823, 0.062], ["Ti", 0.6388, 0.6016, 0.1408], ["Ba", 0.2114, 0.8924, 0.6845], ["O", 0.4378, 0.1542, 0.502], ["Ba", 0.2453, 0.1826, 0.4659]]}, "run_times": ["r²SCAN and HSE06 on the channel's crystal in our DFT code (8 atoms): 8 s on 16 vCPUs (Intel Xeon).", "melt, quench and vibrations of the glass with PET-MAD, 6 runs (88 atoms): 567 to 1,671 s each on 4 vCPUs (AMD EPYC, Intel Xeon).", "r²SCAN relaxation of the glass in our DFT code, 6 runs (88 atoms): 471 to 1,022 s each on 16 vCPUs (Intel Xeon).", "levels of the glass in our DFT code, once with HSE06 and twice with dielectric-dependent PBE0, 6 runs (88 atoms): 453 to 738 s each on 16 vCPUs (Intel Xeon).", "melt and quench of the insulator on the channel with PET-MAD, 10 runs (268 atoms): 970 to 1,612 s each on 16 vCPUs (AMD EPYC).", "r²SCAN relaxation of the stack in our DFT code, 10 runs (364 atoms): 248 to 932 s each on 16 vCPUs (AMD EPYC, Intel Xeon)."]}